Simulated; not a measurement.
{"material": "amorphous Al₂Ba₂O₅ on GaN", "family": "amorphous insulators on GaN and silicon carbide", "design": {"channel": "GaN", "host": "Al", "guest": "Ba", "share": 0.5, "nitrogen": 0}, "what": "one cell of amorphous Al₂Ba₂O₅", "formula": "Al24Ba24O60", "method": "Quenched from the melt with the learned potential PET-MAD, which also gave the vibrations, and relaxed with its cell in r²SCAN (our DFT code). The gap with vibrations is from one snapshot, so its difference from the gap at rest is noisy. A gap is at Γ. It passes over one filled level for every 20 anions, and up to as many empty ones that are spread over fewer than ten atoms. Our DFT code is version 0.2.0, and VASP is version 6.6.1, in our patched build r10. PET-MAD gives forces in two ways, as the gradient of its energy and by a quicker direct prediction, which needn't agree with it. This cell was quenched with the gradient, and the glasses in the method's own check against measurements with the direct forces. The optical permittivity is from r²SCAN in VASP.", "check_against_measurements": {"summary": "Barriers for holes were compared with 18 photoemission values from three groups, mostly of simple oxides on GaN. A change of insulator within one group's values was 0.63 eV off, against 1.03 eV for predicting no change, but among the metal oxides alone it was hardly better than predicting no change. Barriers for electrons failed the same check (1.6 eV off, no better than no change), and oxynitrides, the interface's own dipole and the other properties are unchecked.", "properties": {"barrier for holes": {"bar": "missed, with an error in a change of 0.63 eV, where 0.5 was allowed and predicting no change gives 1.03", "least_change_taken_as_resolved": "0.65 eV"}}, "failed": {"barrier for electrons": "an error in a change of 1.63 eV, against a bar of 0.50 and 1.60 for predicting no change"}}, "known_limit": "Against 12 measured cases on GaN and SiC, ten of this method's conduction edges were within about 0.8 eV, as often high as low. MgO's was about 3 eV too low, and that of an oxide of Al and Ti 1.5 eV too high. So a change in the barrier for electrons between insulators was no better than predicting none.", "caveats": ["By our own rule, a cell is partly crystallised if its cations' strongest Bragg peak is over half a perfect crystal's. Glassy ones have 0.15 to 0.4 of it, and some lie between.", "The hybrid's gaps of these glasses can miss those of real films by about 2 eV either way. Silica's is 9.9 eV against a measured 8.9 (Afanas'ev and Stesmans, 2000), and MgO's barriers on GaN are 2.3 eV for holes and 0.1 for electrons, against a measured 1.2 and 2.8 (Supardan and colleagues, 2019)."], "quench_ps": 13.8, "partly_crystallised": false, "density_g_cm3": 4.313, "optical_permittivity_zz": 2.98, "gap_ev": {"r2scan": 3.243, "hse06": 4.092, "dielectric_dependent_pbe0": 5.511, "dielectric_dependent_pbe0_with_vibrations": 5.14}, "cations": {"Al": {"anions_around": 4.0, "median_bond_angstrom": 1.767}, "Ba": {"anions_around": 6.167, "median_bond_angstrom": 2.771}}, "largest_force_left_ev_angstrom": 0.042, "structure_from_learned_potential": {"lattice_angstrom": [[12.472, 0.0, 0.0], [0.0, 12.472, 0.0], [0.0, 0.0, 12.472]], "sites_fractional": [["O", 0.7986, 0.6929, 0.7052], ["O", 0.8973, 0.5322, 0.5997], ["Al", 0.8426, 0.2118, 0.0129], ["O", 0.0081, 0.4286, 0.7716], ["O", 0.429, 0.4124, 0.6321], ["Ba", 0.3254, 0.4184, 0.4392], ["O", 0.0712, 0.9006, 0.7502], ["Ba", 0.4653, 0.2063, 0.6586], ["O", 0.4583, 0.0353, 0.3355], ["Al", 0.7447, 0.2747, 0.2401], ["O", 0.4818, 0.8589, 0.4767], ["Ba", 0.714, 0.4668, 0.0377], ["O", 0.2565, 0.9503, 0.875], ["Ba", 0.1367, 0.2088, 0.8855], ["O", 0.8102, 0.3314, 0.3553], ["Ba", 0.2548, 0.5109, 0.7223], ["O", 0.2566, 0.5291, 0.1119], ["Ba", 0.046, 0.6173, 0.4484], ["Ba", 0.85, 0.9541, 0.907], ["O", 0.9459, 0.9719, 0.3464], ["O", 0.8623, 0.9834, 0.7062], ["O", 0.6297, 0.8498, 0.7553], ["Ba", 0.5777, 0.9843, 0.8797], ["Al", 0.3503, 0.9392, 0.9854], ["Ba", 0.2995, 0.953, 0.4575], ["Al", 0.1202, 0.9056, 0.8859], ["O", 0.9888, 0.905, 0.1461], ["Ba", 0.5333, 0.6685, 0.3971], ["Ba", 0.7717, 0.9449, 0.2126], ["O", 0.3376, 0.4513, 0.9244], ["Al", 0.2339, 0.6057, 0.2254], ["Al", 0.8902, 0.2642, 0.4482], ["Ba", 0.0354, 0.2867, 0.1922], ["Al", 0.3037, 0.0148, 0.7505], ["Al", 0.4988, 0.5313, 0.6632], ["O", 0.2108, 0.299, 0.0757], ["O", 0.6471, 0.5139, 0.6796], ["O", 0.4424, 0.014, 0.7456], ["O", 0.0927, 0.7439, 0.5846], ["Al", 0.7674, 0.5907, 0.6156], ["O", 0.332, 0.7143, 0.2393], ["O", 0.1979, 0.5364, 0.3394], ["Ba", 0.6471, 0.4014, 0.4794], ["Al", 0.1675, 0.8134, 0.6774], ["O", 0.8235, 0.2972, 0.1256], ["O", 0.627, 0.3395, 0.1978], ["O", 0.2247, 0.7138, 0.7603], ["Al", 0.4572, 0.1642, 0.3948], ["Al", 0.6954, 0.1154, 0.4109], ["O", 0.8236, 0.1364, 0.4778], ["Al", 0.952, 0.0701, 0.4423], ["O", 0.263, 0.1472, 0.7345], ["O", 0.1751, 0.8976, 0.2999], ["Al", 0.0192, 0.0272, 0.0819], ["O", 0.003, 0.1977, 0.3938], ["O", 0.0267, 0.1351, 0.7348], ["O", 0.4112, 0.0631, 0.0131], ["O", 0.4258, 0.2586, 0.2961], ["Ba", 0.5434, 0.228, 0.0137], ["Al", 0.4728, 0.4972, 0.9064], ["O", 0.4947, 0.4683, 0.3335], ["Ba", 0.1447, 0.2077, 0.5768], ["O", 0.4415, 0.8385, 0.9491], ["O", 0.4503, 0.6204, 0.5698], ["Ba", 0.9606, 0.7078, 0.0748], ["O", 0.6547, 0.2913, 0.6771], ["Al", 0.9985, 0.0084, 0.6829], ["Al", 0.0551, 0.9569, 0.2617], ["O", 0.079, 0.782, 0.9349], ["Ba", 0.7426, 0.8618, 0.5924], ["Ba", 0.4421, 0.7959, 0.6846], ["O", 0.6723, 0.9795, 0.4217], ["O", 0.2626, 0.916, 0.6532], ["Al", 0.661, 0.396, 0.7669], ["O", 0.4609, 0.5811, 0.791], ["Al", 0.916, 0.4196, 0.8801], ["Al", 0.4931, 0.3682, 0.2361], ["O", 0.3475, 0.1698, 0.4845], ["Al", 0.9864, 0.4277, 0.6301], ["O", 0.9102, 0.5358, 0.9602], ["Al", 0.3016, 0.408, 0.0587], ["O", 0.5902, 0.8457, 0.2684], ["O", 0.584, 0.1916, 0.4554], ["O", 0.734, 0.1574, 0.9412], ["O", 0.9371, 0.2904, 0.9401], ["Ba", 0.2709, 0.6871, 0.9601], ["O", 0.0319, 0.0262, 0.5465], ["O", 0.758, 0.8153, 0.0148], ["Ba", 0.5076, 0.7469, 0.118], ["O", 0.1369, 0.7044, 0.1817], ["O", 0.4282, 0.3689, 0.1105], ["O", 0.5653, 0.3919, 0.8739], ["O", 0.7823, 0.4076, 0.8346], ["Ba", 0.6705, 0.6932, 0.863], ["O", 0.9241, 0.3149, 0.5724], ["O", 0.5411, 0.5754, 0.0022], ["Al", 0.548, 0.9289, 0.3737], ["O", 0.0635, 0.0146, 0.9524], ["O", 0.7106, 0.6175, 0.4925], ["Al", 0.2307, 0.8105, 0.2036], ["O", 0.2773, 0.8861, 0.0944], ["O", 0.0964, 0.0791, 0.1892], ["O", 0.9029, 0.0999, 0.0714], ["Ba", 0.986, 0.6623, 0.7655], ["O", 0.116, 0.4445, 0.5752], ["Ba", 0.3067, 0.1229, 0.1774], ["Ba", 0.8303, 0.2005, 0.7295], ["O", 0.7208, 0.1413, 0.2737]]}, "structure_after_r2scan": {"lattice_angstrom": [[12.028, -0.483, -0.208], [-0.483, 12.271, -0.209], [-0.208, -0.209, 12.817]], "sites_fractional": [["O", 0.8085, 0.7162, 0.7209], ["O", 0.8772, 0.5344, 0.6025], ["Al", 0.8225, 0.2166, 0.0131], ["O", 0.9907, 0.4204, 0.7633], ["O", 0.4436, 0.4078, 0.5961], ["Ba", 0.3256, 0.3873, 0.4239], ["O", 0.0691, 0.9054, 0.7443], ["Ba", 0.491, 0.2106, 0.6559], ["O", 0.4471, 0.0227, 0.3374], ["Al", 0.7688, 0.2762, 0.2473], ["O", 0.4828, 0.8648, 0.4865], ["Ba", 0.67, 0.4196, 0.042], ["O", 0.2598, 0.95, 0.885], ["Ba", 0.1332, 0.2358, 0.8983], ["O", 0.8558, 0.333, 0.355], ["Ba", 0.2564, 0.5821, 0.6537], ["O", 0.2884, 0.5311, 0.1264], ["Ba", 0.0368, 0.6117, 0.4417], ["Ba", 0.8502, 0.8991, 0.8541], ["O", 0.9565, 0.9695, 0.3375], ["O", 0.8664, 0.9926, 0.681], ["O", 0.6485, 0.8812, 0.7751], ["Ba", 0.6093, 0.9902, 0.9414], ["Al", 0.3566, 0.9092, 0.9856], ["Ba", 0.2798, 0.9291, 0.4599], ["Al", 0.1143, 0.9103, 0.8843], ["O", 0.9649, 0.9079, 0.1284], ["Ba", 0.5182, 0.6666, 0.408], ["Ba", 0.7553, 0.9343, 0.2051], ["O", 0.3336, 0.4156, 0.9374], ["Al", 0.2201, 0.5925, 0.2297], ["Al", 0.9181, 0.2577, 0.449], ["Ba", 0.0571, 0.3098, 0.2144], ["Al", 0.3192, 0.033, 0.78], ["Al", 0.4964, 0.5306, 0.6585], ["O", 0.228, 0.2913, 0.096], ["O", 0.646, 0.5327, 0.6871], ["O", 0.4639, 0.0435, 0.7967], ["O", 0.1492, 0.7561, 0.5632], ["Al", 0.763, 0.614, 0.6279], ["O", 0.3053, 0.7144, 0.2735], ["O", 0.1634, 0.5028, 0.3192], ["Ba", 0.6785, 0.4022, 0.4822], ["Al", 0.1758, 0.8332, 0.6798], ["O", 0.8448, 0.2926, 0.1337], ["O", 0.6555, 0.3555, 0.2417], ["O", 0.2102, 0.7365, 0.7712], ["Al", 0.4634, 0.1533, 0.3993], ["Al", 0.7092, 0.1089, 0.403], ["O", 0.8453, 0.1252, 0.4662], ["Al", 0.976, 0.0639, 0.4395], ["O", 0.2892, 0.1697, 0.7775], ["O", 0.1737, 0.9124, 0.2629], ["Al", 0.9871, 0.0316, 0.0593], ["O", 0.0408, 0.1987, 0.4116], ["O", 0.0457, 0.1437, 0.7284], ["O", 0.4194, 0.0337, 0.0368], ["O", 0.434, 0.2471, 0.3031], ["Ba", 0.4562, 0.2165, 0.9398], ["Al", 0.4552, 0.4835, 0.8893], ["O", 0.491, 0.4656, 0.3385], ["Ba", 0.1739, 0.2182, 0.5999], ["O", 0.454, 0.8219, 0.9413], ["O", 0.4498, 0.6381, 0.5888], ["Ba", 0.928, 0.705, 0.0694], ["O", 0.6831, 0.3141, 0.6764], ["Al", 0.0093, 0.0144, 0.6724], ["Al", 0.0464, 0.9676, 0.2356], ["O", 0.0458, 0.7907, 0.9277], ["Ba", 0.7205, 0.8686, 0.5813], ["Ba", 0.4532, 0.826, 0.711], ["O", 0.6749, 0.9709, 0.4061], ["O", 0.2786, 0.9443, 0.6693], ["Al", 0.6713, 0.4166, 0.7694], ["O", 0.4348, 0.5622, 0.7803], ["Al", 0.9212, 0.4284, 0.8839], ["Al", 0.5108, 0.3592, 0.2485], ["O", 0.3574, 0.1645, 0.4904], ["Al", 0.9702, 0.4326, 0.6282], ["O", 0.9929, 0.5399, 0.9519], ["Al", 0.3251, 0.403, 0.0763], ["O", 0.5654, 0.8268, 0.2696], ["O", 0.6016, 0.1834, 0.4559], ["O", 0.683, 0.2139, 0.9681], ["O", 0.9163, 0.2926, 0.9304], ["Ba", 0.2035, 0.641, 0.9635], ["O", 0.0563, 0.02, 0.5435], ["O", 0.7414, 0.8026, 0.0189], ["Ba", 0.4748, 0.7129, 0.118], ["O", 0.1217, 0.6806, 0.1696], ["O", 0.4587, 0.3642, 0.1184], ["O", 0.5497, 0.3883, 0.8427], ["O", 0.7811, 0.4605, 0.8582], ["Ba", 0.6394, 0.6938, 0.8698], ["O", 0.9151, 0.3098, 0.5736], ["O", 0.5312, 0.561, 0.9882], ["Al", 0.5367, 0.9197, 0.371], ["O", 0.0579, 0.0225, 0.9441], ["O", 0.7097, 0.6519, 0.5092], ["Al", 0.2197, 0.7972, 0.1975], ["O", 0.2815, 0.8326, 0.0799], ["O", 0.0701, 0.0936, 0.1679], ["O", 0.8585, 0.0803, 0.0247], ["Ba", 0.9917, 0.6525, 0.7714], ["O", 0.0949, 0.4686, 0.5664], ["Ba", 0.3066, 0.103, 0.1808], ["Ba", 0.8396, 0.1986, 0.7304], ["O", 0.7326, 0.14, 0.2729]]}, "run_times": ["r²SCAN and HSE06 on the channel's crystal in our DFT code (4 atoms): 11 s on 16 vCPUs (Intel Xeon).", "melt and quench of the insulator on the channel with PET-MAD, 10 runs (285 atoms): 631 to 1,203 s each on 16 vCPUs (AMD EPYC, Intel Xeon).", "r²SCAN relaxation of the stack in our DFT code, 10 runs (375 atoms): 346 to 986 s each on 16 vCPUs (AMD EPYC, Intel Xeon).", "melt, quench and vibrations of the glass with PET-MAD, on its energy's gradient, 6 runs (108 atoms): 2,000 to 3,455 s each on 4 vCPUs (AMD EPYC, Intel Xeon).", "r²SCAN relaxation of the glass in our DFT code, 6 runs (108 atoms): 243 to 555 s each on 16 vCPUs (AMD EPYC, Intel Xeon).", "levels of the glass in our DFT code, once with HSE06 and twice with dielectric-dependent PBE0, 6 runs (108 atoms): 201 to 757 s each on 16 vCPUs (AMD EPYC, Intel Xeon)."]}